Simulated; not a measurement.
{"formula": "Sr3Cu4", "space_group": "Cmcm", "property": "electric field gradients and quadrupole couplings", "method": {"name": "r²SCAN", "program": "dft", "known_error": "In our tests on 74 crystals, 83 quadrupole couplings of various elements lay typically 10% from the measured ones, and within 25% four times in five, though small ones can be far off."}, "notes": ["The gradients are for atoms at rest. Vzz is the tensor's principal value of largest size. A coupling is the size of eQVzz/h, for the isotope's tabulated quadrupole moment Q (Stone, IAEA, INDC(NDS)-0833, 2021). A site's number counts its element's sites in the structure's order."], "caution": "Some of these results are doubtful; see the notes after them.", "values": {"sites": {"Sr1": {"Vzz_1e21_V_per_m2": 3.23, "asymmetry": 0.33, "isotope": "87Sr", "quadrupole_coupling_size_MHz": 23.8, "highest_NQR_line_MHz": 3.94}, "Sr2": {"Vzz_1e21_V_per_m2": -4.95, "asymmetry": 0.79, "isotope": "87Sr", "quadrupole_coupling_size_MHz": 36.5, "highest_NQR_line_MHz": 5.76}, "Cu1": {"Vzz_1e21_V_per_m2": -3.83, "asymmetry": 0.28, "Vzz_axis": "along a", "isotope": "63Cu", "quadrupole_coupling_size_MHz": 20.4, "highest_NQR_line_MHz": 10.3}, "Cu2": {"Vzz_1e21_V_per_m2": 4.66, "asymmetry": 0.61, "Vzz_axis": "along a", "isotope": "63Cu", "quadrupole_coupling_size_MHz": 24.8, "highest_NQR_line_MHz": 13.2}, "Cu3": {"Vzz_1e21_V_per_m2": 4.31, "asymmetry": 0.48, "Vzz_axis": "at 89° to its shortest bond (to Cu)", "isotope": "63Cu", "quadrupole_coupling_size_MHz": 22.9, "highest_NQR_line_MHz": 11.9}}}, "structure": {"cell": {"a": 4.395, "b": 11.135, "c": 13.849}, "sites": [["Sr", "4c", 0, 0.016, 0.25], ["Sr", "8f", 0, 0.2679, 0.6043], ["Cu", "4a", 0, 0, 0], ["Cu", "4c", 0, 0.3298, 0.25], ["Cu", "8f", 0, 0.4462, 0.0792]], "relaxed_in": "r²SCAN", "starting_structure": "a calculated one from the Alexandria database"}, "ground_state": {"method": "r²SCAN", "program": "dft", "energy_above_hull_meV_per_atom": 71, "magnetic_order": "none"}, "notes_on_the_results": {"notes": ["By Löwdin's projections, Cu1's d orbitals hold 9.80 electrons, and dxy + dx²−y² − (dxz + dyz)/2 − dz² is +0.01, with z along the axis of Vzz; Cu2's d orbitals hold 9.77 electrons, and dxy + dx²−y² − (dxz + dyz)/2 − dz² is +0.01, with z along the axis of Vzz; Cu3's d orbitals hold 9.78 electrons, and dxy + dx²−y² − (dxz + dyz)/2 − dz² is 0.00, with z along the axis of Vzz. These counts move charge from anions to cations, so they compare only between sites with like neighbours, and to about 0.03 electron. A positive imbalance makes Vzz more positive, but uneven p orbitals, which aren't counted, often outweigh it.", "At Sr1 and Sr2, a coarser mesh of k-points may change the gradient by up to a quarter, or by 0.04 × 10²¹ V/m² where it is small."]}, "run_times": {"this_property": ["r²SCAN single point with electric field gradients, 2 runs (14 atoms): 21 s (288 k-points) and 27 s (640 k-points) on 16 vCPUs (AMD EPYC).", "r²SCAN single point (14 atoms, 288 k-points): 31 s on 16 vCPUs (AMD EPYC).", "Together these used 21 vCPU-minutes."]}}